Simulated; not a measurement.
{"formula": "Na4ZnAs2", "space_group": "R-3m", "property": "effective masses", "method": {"name": "r²SCAN+rVV10 without spin–orbit coupling or phonons, as the bare bands' conductivity masses, averaged over each edge's carriers at 300 K", "program": "The DFT code and BoltzTraP2 26.3.1", "known_error": "In our tests against HSE06 with spin–orbit coupling, r²SCAN's mean masses were 8% off for the electrons of 12 semiconductors and 13% off for the holes of nine, which were mostly too light."}, "notes": ["A carrier's mass is the harmonic mean over directions.", "The distance to the next band is the least at one k-point, among the states within 0.1 eV of the edge.", "Spin–orbit coupling splits a degenerate valence top, and can make the holes' density-of-states mass lighter.", "Coordinates of k are in the reciprocal axes of the conventional cell."], "caution": "The crystal's structure or ground state is in some doubt; see the notes after the results.", "structure": {"cell": {"a": 5.051, "c": 25.02}, "sites": [["Na", "6c", 0, 0, 0.2086], ["Na", "6c", 0, 0, 0.3957], ["Zn", "3a", 0, 0, 0], ["As", "6c", 0, 0, 0.0909]], "relaxed_in": "r²SCAN+rVV10", "starting_structure": "a calculated one, made by putting other elements into a structure from the Materials Project or the Crystallography Open Database and relaxing it with the learned potential PET-OMat"}, "values": {"electron_mass_mₑ": 0.2, "electron_masses_by_direction_mₑ": {"in the ab plane": 0.22, "along c": 0.17}, "electron_density_of_states_mass_mₑ": 0.2, "effective_density_of_conduction_states_at_300_K_per_cm3": 2.2e+18, "conduction_bottom_at": "Γ", "distance_to_the_next_conduction_band_eV": 2.24, "hole_mass_mₑ": 1.3, "hole_masses_by_direction_mₑ": {"in the ab plane": 1.1, "along c": 1.8}, "hole_density_of_states_mass_mₑ": 3.0, "effective_density_of_valence_states_at_300_K_per_cm3": 1.3e+20, "valence_top_at": "zone-boundary point k = (0, 0, 1.5)", "distance_to_the_next_valence_band_eV": 0.0}, "ground_state": {"method": "r²SCAN+rVV10", "program": "dft", "energy_above_hull_meV_per_atom": 14, "magnetic_order": "none"}, "notes_on_the_results": {"notes": ["Two bands meet at the valence top, to within 5 meV.", "The remaining notes are on the crystal's structure and ground state.", "At its size, the gap in r²SCAN+rVV10 is typically 20 to 40% too narrow, by our tests, and can be under half the real one."]}, "run_times": {"this_property": ["r²SCAN+rVV10 single point with band energies (7 atoms, 108 k-points, bands at 35 k-points): 9 s on 4 vCPUs (Intel Xeon).", "r²SCAN+rVV10 single point with band energies, 5 runs (7 atoms, 108 k-points): from 4 s (bands at 196 k-points) to 8 s (bands at 320 k-points) on 16 vCPUs (Intel Xeon), summing to 30 s.", "BoltzTraP2, band interpolation and Boltzmann transport (7 atoms, 3 bands, 625 irreducible k-points): 13 s on 4 vCPUs (Intel Xeon).", "Together these used 9.5 vCPU-minutes."]}}